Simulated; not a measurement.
{"title": "H₂O breaking the Si–Si back bond of (*Si)₂(*SiH)SiF, on Si(100)-(2×1), with one H on each dimer atom", "sort": "cleavage of a back bond", "process": "chemical etching, by neutral molecules or atoms in a vacuum, with no ions, light or solvent", "equation": "(*Si)₂(*SiH)SiF + H₂O(g) → (*Si)(*SiH)SiF(OH) + *SiH", "notation": "A star marks an atom that is bound to the rest of the solid, a dot a dangling bond, and (g) one molecule or atom in the gas.", "surface": "Si(100)-(2×1), with one H on each dimer atom. On the reacting Si atom, F took the place of H.", "molecules": ["H₂O, water"], "series": [{"series": "A molecule breaks one of a surface atom's bonds (the proton's relay: none; the surface: Si(100)-(2×1), with one H on each dimer atom; the site: 1; the bond: to *Si (a back bond); the atom's end groups: F; the atom's bonds to the solid: 3)", "what_changes": "the etchant", "here": "H₂O"}, {"series": "A molecule breaks one of a surface atom's bonds (the etchant: H₂O; the proton's relay: none; the surface: Si(100)-(2×1), with one H on each dimer atom; the site: 1; the atom's end groups: F; the atom's bonds to the solid: 3; the kind of bond: one to the solid)", "what_changes": "the bond", "here": "to *Si (a back bond)"}, {"series": "A molecule breaks one of a surface atom's bonds (the etchant: H₂O; the proton's relay: none; the surface: Si(100)-(2×1), with one H on each dimer atom; the site: 1; the bond: to *Si (a back bond); the atom's bonds to the solid: 3)", "what_changes": "the atom's end groups", "here": "F"}, {"series": "A molecule breaks one of a surface atom's bonds (the etchant: H₂O; the proton's relay: none; the atom's end groups: F; the atom's bonds to the solid: 3; the kind of bond: one to the solid)", "what_changes": "the surface and its site, and where an atom has unlike bonds the one that breaks", "here": "Si(100)-(2×1), with one H on each dimer atom; site 1; (*Si)₂(*SiH)SiF; bond to *Si (a back bond)"}, {"series": "A molecule breaks one of a surface atom's bonds (the etchant: H₂O; the proton's relay: none; the surface: Si(100)-(2×1), with one H on each dimer atom; the site: 1; the atom's end groups at first: F; the kind of bond: one to the solid; the earlier steps' gas: HF)", "what_changes": "the number of earlier steps on that atom, and where an atom has unlike bonds the one that breaks", "here": "0, (*Si)₂(*SiH)SiF, bond to *Si (a back bond)"}], "method": {"slab": "The slab was cut from the bulk crystal, with 7 atomic layers and an H-capped back. The lowest 2 layers and their H are held. For this record DFT relaxed all but the 32 held atoms of the slab's 80 (Si₅₆H₂₃F), in a periodic cell of 10.87 by 10.87 Å at 90° (1.18 nm²) that is 25 Å high.", "dft": "Plane-wave PAW DFT, with a cutoff of 570 eV (around which the plane waves fade out), a 2×2 mesh of k-points shifted from Γ by 0.5 and 0.5 of a step, Gaussian smearing of 0.01 eV and a dipole correction. Each gas is one molecule in a box, at the same cutoff. Structures were converged on r²SCAN+rVV10's own forces, to 0.03 eV/Å unless a doubt says otherwise, by our optimiser, in which a learned potential only chooses the next point. Each energy is then a single point with a search for lower electronic states, magnetic ones included. The values in HSE06-D3(BJ), rev-vdW-DF2, RPBE and ωB97M-V are such single points on r²SCAN+rVV10's structures, and not those methods' own minima or saddles. RPBE has no dispersion term, so can put a state that dispersion binds, as it does a large adsorbed molecule, far too high.", "search": "Paths were searched with the potential PET-MAD (PET-MAD-S 1.6, learned from r²SCAN without spin), with D3(BJ) added. From 2 choices of reacting atoms it relaxed 98 poses with the bonds half made, tried to climb from 4 of them to saddles, and drove the bonds from 10 other starts, and found 14 paths, repeats included. 2 of the lowest paths were then tried in DFT. The record gives one that runs downhill from the gas if there is one, and otherwise the lowest, preferring those without side reactions. Each saddle has a negative curvature in DFT, and was followed down on both sides. A lower path, or another reaction altogether, may exist. Any barrier between the gas and the path's start wasn't searched for in DFT. Beside those counts, a second search from 26 new starts, with another learned potential, offered DFT one further path. The lowest product was also sought by a second search, from new starts.", "clusters": "A value “on a cluster” is the slab's in ωB97M-V, plus the named method's less ωB97M-V's on H17FOSi9, which is cut from each structure around the reacting atoms, with H on its 12 cut bonds. A gas is its own cluster. Those runs are the DFT code's, all-electron and scalar-relativistic, with the functionals in x2c-TZVPPall with added diffuse functions, and with no counterpoise correction. CCSD(T) is on restricted Hartree–Fock orbitals, with a frozen core and frozen natural orbitals, in x2c-TZVPPall, and MP2 adds the step to x2c-QZVPPall with diffuse functions, without extrapolating. Whatever the cluster leaves out, such as most of a molecule's binding by dispersion, stays the hybrid's. As a test of the cut, the change from r²SCAN+rVV10 to ωB97M-V in the barrier differs by 0.01 eV between cluster and slab, or 1% of that value.", "zero_point_terms": "They are harmonic, from the vibrations of 13 atoms at and around the reacting bonds, with all the others held.", "warnings": "The optimiser's points go through the program's interface for dynamics, which can warn of a trajectory's energy whenever the search jumps to an unrelated structure. A real change of electronic state at a given structure shows against its single point, and is then listed as a doubt."}, "known_errors": ["Where 17 saddles from the same search were set against experiments, mostly for small molecules on silicon and metals, r²SCAN+rVV10's energy from the gas was off by 0.38 eV on average (70% of their mean size), and too low in 16. Against seven measured activation energies of eliminations from silanes, halodisilanes and germanes in the gas, r²SCAN+rVV10 with zero-point terms was off by 0.18 eV on average (8%), and missed our mark on the changes between like reactions (0.28 eV off, or about 100% of their mean size). On those molecules ωB97M-V (7%) and CCSD(T) (5%) met our marks. The highest step of one atom's removal didn't predict the measured activation energies of eight whole etches of Si and SiO₂, and missed our mark. Three of those, all by halogens or their atoms, had a stage for which no path to a stable product was found, and the other five were off by 0.8 eV on average (about 80%).", "In a random 44 steps with a whole barrier, a harder search from another seed moved that by a mean 0.04 eV (3%), and lowered no highest saddle by over 0.05 eV, but in two it found only a barrier 0.3 or 0.5 eV (5 or 48%) higher. Of eight with a partial or stray path, it lowered one by 1.05 eV (75% of those barriers' mean). Of 11 with no barrier, it gave a saddle in one. ", "Energies are electronic ones, extrapolated to no smearing, with no zero-point, thermal or entropy terms and no spin–orbit coupling. They hold for this slab and coverage, and the slab's size wasn't varied for this case."], "doubts": ["This is the flat monohydride, whereas a wafer that was last cleaned in HF is rougher and richer in H."], "reacting_bonds": {"mechanism_searched": "The reacting Si atom gains OH, and the Si atom from which it parts gains H.", "site_and_mechanism": "directly", "bonds_to_form": ["Si49–O81", "Si48–H82"], "bonds_to_break": ["O81–H82", "Si49–Si48"]}, "outcome": "One saddle was found on the path.", "values": [{"quantity": "barrier", "definition": "The energy of the saddle less that of the path's start.", "eV": {"r²SCAN+rVV10": 1.4, "CCSD(T) on a cluster": 1.66, "HSE06-D3(BJ)": 1.46, "rev-vdW-DF2": 1.37, "RPBE": 1.49, "ωB97M-V": 1.55}, "agreement": "The slab's 4 methods with dispersion span 0.18 eV, or 13% of r²SCAN+rVV10's value.", "zero_point_term_to_add_eV": {"r²SCAN+rVV10": -0.1}}, {"quantity": "saddle's energy from the gas", "definition": "The energy of the saddle less that of the reactants apart. It's negative where the saddle lies below the gas's level.", "eV": {"r²SCAN+rVV10": 1.05, "CCSD(T) on a cluster": 1.31, "HSE06-D3(BJ)": 1.16, "rev-vdW-DF2": 1.07, "RPBE": 1.54, "ωB97M-V": 1.18}, "agreement": "The slab's 4 methods with dispersion agree on the sign, and span 0.13 eV, or 12% of r²SCAN+rVV10's value. RPBE, without dispersion, has the same sign as r²SCAN+rVV10.", "zero_point_term_to_add_eV": {"r²SCAN+rVV10": -0.04}}, {"quantity": "reverse barrier", "definition": "The energy of the saddle less that of the path's end.", "eV": {"r²SCAN+rVV10": 1.49, "CCSD(T) on a cluster": 1.7, "HSE06-D3(BJ)": 1.42, "rev-vdW-DF2": 1.41, "RPBE": 1.41, "ωB97M-V": 1.66}, "agreement": "The slab's 4 methods with dispersion span 0.25 eV, or 17% of r²SCAN+rVV10's value.", "zero_point_term_to_add_eV": {"r²SCAN+rVV10": -0.04}}, {"quantity": "largest rise", "definition": "Each method's own largest rise from one state to a later one, between the reactants and the products, among the states that it calculated. In r²SCAN+rVV10 it's from the path's start to the saddle.", "eV": {"r²SCAN+rVV10": 1.4, "CCSD(T) on a cluster": 1.66, "HSE06-D3(BJ)": 1.46, "rev-vdW-DF2": 1.37, "RPBE": 1.54, "ωB97M-V": 1.55}, "agreement": "The slab's 4 methods with dispersion span 0.18 eV, or 13% of r²SCAN+rVV10's value.", "zero_point_term_to_add_eV": {"r²SCAN+rVV10": -0.1}}, {"quantity": "adsorption energy", "definition": "The energy of the path's start less that of the reactants apart. It's negative where the gas binds, before it reacts. Only places near the reacting sites were searched.", "eV": {"r²SCAN+rVV10": -0.35, "CCSD(T) on a cluster": -0.34, "HSE06-D3(BJ)": -0.31, "rev-vdW-DF2": -0.3, "RPBE": 0.06, "ωB97M-V": -0.37}, "agreement": "The slab's 4 methods with dispersion agree on the sign, and span 0.07 eV, or 20% of r²SCAN+rVV10's value. RPBE, without dispersion, has the opposite sign to r²SCAN+rVV10.", "zero_point_term_to_add_eV": {"r²SCAN+rVV10": 0.06}}, {"quantity": "reaction energy", "definition": "The energy of the path's end less that of the reactants apart. It's negative where the step releases energy. The product is the minimum in which this path ends, and may not be the lowest.", "eV": {"r²SCAN+rVV10": -0.44, "CCSD(T) on a cluster": -0.38, "HSE06-D3(BJ)": -0.26, "rev-vdW-DF2": -0.34, "RPBE": 0.13, "ωB97M-V": -0.48}, "agreement": "The slab's 4 methods with dispersion agree on the sign, and span 0.22 eV, or 50% of r²SCAN+rVV10's value. RPBE, without dispersion, has the opposite sign to r²SCAN+rVV10.", "zero_point_term_to_add_eV": {"r²SCAN+rVV10": 0.0}}], "rate_constants": {"about": "log₁₀ of rates in s⁻¹ over one saddle at one site, by harmonic transition-state theory. Each takes its method's energies, and r²SCAN+rVV10's quantum vibrations of the atoms that the zero-point terms cover, with those under 50 cm⁻¹ raised to that. The spread is that of the methods with dispersion. It isn't the whole error, since tunnelling, other paths, anharmonic motion and the other atoms' entropy are left out. None is given where a barrier is too low for the theory, or from a molecule that the method binds by under 3kT. They haven't been checked against measurements, and aren't rates of growth or etching.", "tables": [{"of": "From the gas over the saddle. It's for a free site and an ideal gas at 1 Torr, and holds while adsorbed molecules mostly desorb again. None is given where they would mostly fill the site.", "rates": [{"celsius": 25, "log10_per_second": {"r²SCAN+rVV10": -14.5, "CCSD(T) on a cluster": -18.9, "HSE06-D3(BJ)": -16.3, "rev-vdW-DF2": -14.8, "RPBE": -22.9, "ωB97M-V": -16.7}, "spread_in_decades": 4.4}, {"celsius": 250, "log10_per_second": {"r²SCAN+rVV10": -7.3, "CCSD(T) on a cluster": -9.9, "HSE06-D3(BJ)": -8.4, "rev-vdW-DF2": -7.5, "RPBE": -12.1, "ωB97M-V": -8.6}, "spread_in_decades": 2.6}, {"celsius": 600, "log10_per_second": {"r²SCAN+rVV10": -3.3, "CCSD(T) on a cluster": -4.9, "HSE06-D3(BJ)": -4.0, "rev-vdW-DF2": -3.5, "RPBE": -6.2, "ωB97M-V": -4.1}, "spread_in_decades": 1.6}]}, {"of": "From the path's start over the saddle. The molecule can desorb instead, so this doesn't rank gases by how readily they react.", "rates": [{"celsius": 25, "log10_per_second": {"r²SCAN+rVV10": -10.1, "CCSD(T) on a cluster": -14.5, "HSE06-D3(BJ)": -11.2, "rev-vdW-DF2": -9.6, "RPBE": null, "ωB97M-V": -12.7}, "spread_in_decades": 4.9}, {"celsius": 250, "log10_per_second": {"r²SCAN+rVV10": -0.9, "CCSD(T) on a cluster": -3.4, "HSE06-D3(BJ)": -1.6, "rev-vdW-DF2": -0.6, "RPBE": null, "ωB97M-V": -2.4}, "spread_in_decades": 2.8}, {"celsius": 600, "log10_per_second": {"r²SCAN+rVV10": 4.0, "CCSD(T) on a cluster": 2.5, "HSE06-D3(BJ)": 3.6, "rev-vdW-DF2": 4.1, "RPBE": null, "ωB97M-V": 3.1}, "spread_in_decades": 1.6}]}, {"of": "Backwards from the path's end over the saddle.", "rates": [{"celsius": 25, "log10_per_second": {"r²SCAN+rVV10": -11.9, "CCSD(T) on a cluster": -15.4, "HSE06-D3(BJ)": -10.7, "rev-vdW-DF2": -10.5, "RPBE": -10.6, "ωB97M-V": -14.8}, "spread_in_decades": 4.9}, {"celsius": 250, "log10_per_second": {"r²SCAN+rVV10": -1.3, "CCSD(T) on a cluster": -3.3, "HSE06-D3(BJ)": -0.6, "rev-vdW-DF2": -0.5, "RPBE": -0.5, "ωB97M-V": -3.0}, "spread_in_decades": 2.8}, {"celsius": 600, "log10_per_second": {"r²SCAN+rVV10": 4.3, "CCSD(T) on a cluster": 3.2, "HSE06-D3(BJ)": 4.8, "rev-vdW-DF2": 4.8, "RPBE": 4.8, "ωB97M-V": 3.3}, "spread_in_decades": 1.6}]}]}, "notes": ["A separate search over sites and conformers found no product of this equation alone that lies more than 0.05 eV below this path's.", "HSE06-D3(BJ)'s values are less sure, since the program warned of the saddle (dispersion reference change)."], "states": {"about": "All of these are r²SCAN+rVV10's, unless a key names another method. An atom's number is its place in the cell, and a bonded neighbour is any atom within about 1.3 times the sum of the covalent radii, which at a saddle can be a mere contact. Energies count from the surface before the step, with any arriving gas far away. An imaginary wavenumber is from DFT's curvature along a direction that the optimiser's model gave, so its size is a lower limit. Stiff vibrations are the harmonic ones above 1300 cm⁻¹, of the atoms around the reacting bonds alone. Bader's charges are left out where their basins were doubtful, and on a slab with covalent bonds between like atoms, where their signs can mislead. Löwdin's are on another scale, and are too positive by the electrons that their orbitals miss, as their mean shows. A slab's gap and edges are those of the whole thin slab at its k-points, surface states and underside included, so they aren't the material's own. Those points omit Γ, so they can overstate even the slab's gap, and serve only to compare states. Where a molecule has no bound empty level, its LUMO is a state of its box. The dipole is the whole cell's, and is positive where its positive end is on top.", "in_order": [{"state": "the surface before the step", "is": "a minimum", "lengths_Å": {"Si49–Si48": 2.35}, "stiff_vibrations_per_cm": [2159, 2165], "bonded_neighbours_Å": {"Si48": "Si36 2.35, Si49 2.35, Si56 2.36, Si33 2.38", "Si49": "F80 1.61, Si48 2.35, Si41 2.35, Si52 2.41"}, "loewdin_charges_e": {"Si48": -0.02, "Si49": 0.7, "mean of all atoms": 0.04}, "gap_eV": {"r²SCAN+rVV10": 1.65, "HSE06-D3(BJ)": 2.08}, "band_edges_from_the_vacuum_eV": {"r²SCAN+rVV10": {"highest_filled": -5.43, "lowest_empty": -3.78}, "HSE06-D3(BJ)": {"highest_filled": -5.68, "lowest_empty": -3.6}}, "dipole_e_Å": -0.09}, {"state": "the arriving gas", "is": "a molecule of H₂O", "lengths_Å": {"O81–H82": 0.96}, "stiff_vibrations_per_cm": [1643, 3811, 3912], "bonded_neighbours_Å": {"O81": "H82 0.96, H83 0.96", "H82": "O81 0.96"}, "loewdin_charges_e": {"O81": -0.73, "H82": 0.43, "mean of all atoms": 0.04}, "homo_lumo_gap_eV": {"r²SCAN+rVV10": 7.22, "HSE06-D3(BJ)": 7.97}}, {"state": "the path's start", "is": "a minimum", "energy_eV": -0.35, "lengths_Å": {"Si49–O81": 3.58, "Si48–H82": 4.15, "O81–H82": 0.96, "Si49–Si48": 2.35}, "stiff_vibrations_per_cm": [1638, 2157, 2188, 3742, 3857], "bonded_neighbours_Å": {"Si48": "Si49 2.35, Si56 2.36, Si36 2.36, Si33 2.38", "Si49": "F80 1.63, Si48 2.35, Si41 2.35, Si52 2.41", "O81": "H82 0.96, H83 0.97", "H82": "O81 0.96"}, "loewdin_charges_e": {"Si48": 0.0, "Si49": 0.67, "O81": -0.72, "H82": 0.41, "mean of all atoms": 0.04}, "gap_eV": {"r²SCAN+rVV10": 1.64, "HSE06-D3(BJ)": 2.08}, "dipole_e_Å": 0.05}, {"state": "the saddle", "is": "a saddle", "energy_eV": 1.05, "lengths_Å": {"Si49–O81": 1.81, "Si48–H82": 1.93, "O81–H82": 1.11, "Si49–Si48": 3.05}, "angles_deg": {"H82–O81–Si49": 90, "Si48–Si49–O81": 70, "O81–H82–Si48": 152, "Si49–Si48–H82": 44}, "imaginary_wavenumber_per_cm": 616, "stiff_vibrations_per_cm": [1744, 2139, 2156, 3679], "bonded_neighbours_Å": {"Si48": "Si36 2.35, Si56 2.36, Si33 2.36", "Si49": "F80 1.64, O81 1.81, Si41 2.36, Si52 2.38", "O81": "H83 0.97, H82 1.11, Si49 1.81", "H82": "O81 1.11"}, "loewdin_charges_e": {"Si48": -0.24, "Si49": 0.97, "O81": -0.61, "H82": 0.3, "mean of all atoms": 0.04}, "gap_eV": {"r²SCAN+rVV10": 1.49, "HSE06-D3(BJ)": 1.91}, "dipole_e_Å": 0.18}, {"state": "the path's end", "is": "a minimum", "energy_eV": -0.44, "lengths_Å": {"Si49–O81": 1.65, "Si48–H82": 1.49, "O81–H82": 2.28, "Si49–Si48": 3.49}, "stiff_vibrations_per_cm": [2129, 2147, 2176, 3832], "bonded_neighbours_Å": {"Si48": "H82 1.49, Si36 2.33, Si56 2.35, Si33 2.35", "Si49": "F80 1.63, O81 1.65, Si52 2.40, Si41 2.41", "O81": "H83 0.96, Si49 1.65", "H82": "Si48 1.49"}, "loewdin_charges_e": {"Si48": 0.17, "Si49": 1.13, "O81": -0.76, "H82": -0.1, "mean of all atoms": 0.04}, "gap_eV": {"r²SCAN+rVV10": 1.76, "HSE06-D3(BJ)": 2.2}, "dipole_e_Å": 0.1}]}, "structures": {"about": "Positions in Å of the reacting groups and the atoms that hold them, with the vacuum along +z. The minima and saddles are r²SCAN+rVV10's. The slab is periodic in its plane, so two bonded atoms may be printed a cell apart.", "the path's start": "Si33 0.00 5.44 12.49; Si36 2.72 2.72 12.24; Si41 4.15 6.73 13.72; Si48 1.42 4.00 13.74; Si49 3.25 4.91 14.90; Si52 4.95 3.21 14.94; Si56 0.51 2.20 14.96; F80 2.85 5.31 16.43; O81 0.01 5.38 16.35; H82 -0.47 6.09 16.78; H83 0.91 5.44 16.68", "the saddle": "Si33 -0.01 5.40 12.46; Si36 2.72 2.77 12.28; Si41 4.19 6.74 13.76; Si48 1.44 4.06 13.76; Si49 3.81 5.07 15.39; Si52 5.06 3.08 14.98; Si56 0.49 2.23 14.89; F80 4.69 5.60 16.66; O81 2.31 5.12 16.39; H82 1.70 4.90 15.48; H83 2.12 5.96 16.85", "the path's end": "Si33 -0.06 5.44 12.41; Si36 2.73 2.71 12.20; Si41 4.21 6.73 13.87; Si48 1.33 3.96 13.58; Si49 3.90 5.11 15.63; Si52 5.07 3.11 15.01; Si56 0.51 2.24 14.95; F80 4.97 5.60 16.76; O81 2.52 5.05 16.52; H82 2.28 4.88 14.26; H83 2.67 5.18 17.46"}, "run_times": ["r²SCAN+rVV10 relaxation, with the learned potential PET-MAD choosing the steps, 9 runs (80 to 83 atoms): 25 to 146 s each on 16 vCPUs (AMD EPYC, Intel Xeon).", "r²SCAN+rVV10 single point, with a search for lower electronic states, 12 runs (80 to 83 atoms): 44 to 201 s each on 16 vCPUs (AMD EPYC, Intel Xeon).", "search for the step's paths with the learned potential PET-MAD and D3(BJ) (83 atoms): 643 s on 16 vCPUs (Intel Xeon).", "starts for a second search with the learned potential PET-MAD and D3(BJ) (83 atoms): 287 s on 8 vCPUs (AMD EPYC).", "searches for saddles and their ends with a learned potential, and not DFT (83 atoms): 54 s on one shared H100.", "single points on a second search's paths with the learned potential PET-MAD and D3(BJ) (83 atoms): 38 s on 4 vCPUs (AMD EPYC).", "r²SCAN+rVV10 relaxation of a molecule in the DFT code, with the learned potential PET-MAD choosing the steps (3 atoms): 12 s on 8 vCPUs (AMD EPYC).", "r²SCAN+rVV10 single point of a molecule in the DFT code, with a search for lower electronic states (3 atoms): 12 s on 8 vCPUs (AMD EPYC).", "r²SCAN+rVV10 search for saddles and their ends in the DFT code, with the learned potential PET-MAD choosing the steps (83 atoms): 621 s on 16 vCPUs (AMD EPYC).", "search for the lowest product with the learned potential PET-MAD and D3(BJ) (83 atoms): 236 s on 16 vCPUs (AMD EPYC).", "first guesses at the step's saddles with the learned potential PET-MAD and D3(BJ) (83 atoms): 255 s on 16 vCPUs (AMD EPYC).", "relaxations with a learned potential, and not DFT (83 atoms): 36 s on one shared H100.", "checks of the proposed structures with the learned potential PET-MAD and D3(BJ) (83 atoms): 13 s on 8 vCPUs (AMD EPYC).", "rev-vdW-DF2 single point of a molecule in the DFT code, with a search for lower electronic states (3 atoms): 13 s on 8 vCPUs (AMD EPYC).", "RPBE single point of a molecule in the DFT code, with a search for lower electronic states (3 atoms): 6 s on 8 vCPUs (AMD EPYC).", "HSE06-D3(BJ) single point of a molecule in the DFT code, with a search for lower electronic states (3 atoms): 12 s on 8 vCPUs (AMD EPYC).", "ωB97M-V single point of a molecule in the DFT code, with a search for lower electronic states (3 atoms): 32 s on 8 vCPUs (AMD EPYC).", "rev-vdW-DF2 single point, with a search for lower electronic states (80 atoms): 32 s on 16 vCPUs (AMD EPYC).", "RPBE single point, with a search for lower electronic states (80 atoms): 26 s on 16 vCPUs (AMD EPYC).", "HSE06-D3(BJ) single point, with a search for lower electronic states (80 atoms): 17 s on one H200.", "ωB97M-V single point, with a search for lower electronic states (80 atoms): 32 s on one H200.", "rev-vdW-DF2 single points on 3 structures in the DFT code, with a search for lower electronic states (83 atoms): 209 s on 16 vCPUs (Intel Xeon).", "RPBE single points on 3 structures in the DFT code, with a search for lower electronic states (83 atoms): 131 s on 16 vCPUs (AMD EPYC).", "HSE06-D3(BJ) single points on 3 structures in the DFT code, with a search for lower electronic states (83 atoms): 42 s on one H200.", "ωB97M-V single points on 3 structures in the DFT code, with a search for lower electronic states (83 atoms): 98 s on one H200.", "r²SCAN+rVV10 force constants by finite differences in the DFT code, 4 runs (80 to 83 atoms): 555 to 828 s each on 16 vCPUs (AMD EPYC, Intel Xeon).", "r²SCAN+rVV10 force constants by finite differences in the DFT code (3 atoms): 34 s on 8 vCPUs (AMD EPYC).", "single points of a molecule or a capped cluster in HSE06-D3(BJ), ωB97M-V, r²SCAN+rVV10, in a triple-zeta basis, in the DFT code, 5 runs (3 to 28 atoms): 4 to 40 s each on 8 vCPUs (AMD EPYC).", "CCSD(T) of a molecule or a capped cluster in a triple-zeta basis, with MP2 in a quadruple-zeta one, in the DFT code, 4 runs (25 to 28 atoms): 162 to 235 s each on 32 vCPUs (AMD EPYC, Intel Xeon).", "CCSD(T) of a molecule or a capped cluster in a triple-zeta basis, with MP2 in a quadruple-zeta one, in the DFT code (3 atoms): 4 s on 8 vCPUs (AMD EPYC)."]}